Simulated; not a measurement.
{"formula": "MgS", "space_group": "Fm-3m", "property": "the elastic constants, and the bulk, shear and Young's moduli", "method": {"name": "small strains, starting from the crystal as relaxed in PBE+D3", "program": "our DFT code", "run_in": "PBE+D3", "as_run": ["Our DFT code strained the relaxed crystal, in PBE+D3."], "in_general": "The cell is strained slightly along each independent direction, its atoms are relaxed, and the elastic constants are read from the stresses, in the ground state's own method and magnetic order. The moduli are Hill's means for a dense polycrystal at 0 K. They say how a perfect crystal gives at first, and nothing of when it yields or breaks. Our DFT code, VASP or ABINIT gives the forces and stresses, and our own scripts fit the constants to them. Outside our DFT code they also relax the atoms, and they correct VASP's stress for its cutoff."}, "notes": ["Our DFT code strained the relaxed crystal, in PBE+D3."], "values": {"bulk_modulus_in_GPa": 81, "shear_modulus_in_GPa": 58, "Young's_modulus_in_GPa": 141}, "structure": {"cell": {"a": 5.155}, "sites": [["Mg", "4a", 0, 0, 0], ["S", "4b", 0.5, 0.5, 0.5]], "relaxed_in": "PBE+D3", "starting_structure": "a measured one from the Crystallography Open Database"}, "notes_on_the_results": {"notes": ["Elastic constants in GPa (atoms relaxed under strains of about 1%): C₁₁ = 163, C₁₂ = 40.1, C₄₄ = 56.5.", "A polycrystal, by Hill's mean: bulk modulus 81.1 GPa, shear modulus 58.5 GPa, Young's modulus 141 GPa, Poisson's ratio 0.21."]}, "run_times": {"this_calculation": ["Our DFT code, PBE+D3 relaxation in a fixed cell for the elastic constants, 2 runs (2 atoms, 8×8×8 k-mesh, 1 step): 1 s each on 4 vCPUs (Intel Xeon)."]}}